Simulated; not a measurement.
{"formula": "CaZn6Ga2", "space_group": "P4/mmm", "property": "Bader charges", "method": {"name": "r²SCAN, with Bader's analysis of the density", "program": "our DFT code", "known_error": "In our tests on over 100 crystals, our DFT code's and VASP's mean charges of an element differed by 0.01 e in the median, and by about 0.3 e at most, in perchlorates, where our DFT code's match a calculation with all the electrons."}, "notes": ["Sites are numbered by element in the order of the structure's list, and are given only where an element's atoms differ by 0.05 e or more.", "A Bader charge is not an oxidation state: in a salt it's usually smaller, and in an alloy it also counts how the atoms share the space.", "Our own script averages the atoms' charges, and gives any maximum of the density on a bond between two like atoms of a non-metal or metalloid to those atoms.", "Electrons between the atoms, as in an electride, count as an atom's unless the density has a maximum there."], "values": {"mean_charges_e": {"Ca": 1.38, "Zn": -0.06, "Ga": -0.52}, "charges_of_unlike_sites_e": {"Zn1": -0.12, "Zn2": 0.07, "Zn3": -0.07}, "mean_basin_volumes_Å3": {"Ca": 14.2, "Zn": 15.7, "Ga": 21.0}}, "structure": {"cell": {"a": 4.132, "c": 8.797}, "sites": [["Ca", "1a", 0, 0, 0], ["Zn", "1b", 0, 0, 0.5], ["Zn", "1d", 0.5, 0.5, 0.5], ["Zn", "4i", 0, 0.5, 0.3047], ["Ga", "2h", 0.5, 0.5, 0.1413]], "relaxed_in": "r²SCAN", "starting_structure": "a calculated one from the Alexandria database"}, "ground_state": {"method": "r²SCAN", "program": "our DFT code", "energy_above_hull_meV_per_atom": 67, "magnetic_order": "none"}, "run_times": {"this_property": ["Our DFT code, r²SCAN single point with Bader charges (9 atoms, 576 k-points): 22 s on 4 vCPUs (AMD EPYC)."]}}